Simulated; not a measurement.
{"material": "amorphous Si₉Ge₇Te₆₂Se₂₂", "nominal_atomic_percent": {"Ge": 7.0, "Se": 22.0, "Si": 9.0, "Te": 62.0}, "how_its_cells_were_made": "A learned potential (a NEP) cooled 6 melts of about 100 atoms (starting temperature 1200 K) at 0.7 K/ps, under 0.3 GPa, and another, PET-MAD, annealed them. VASP, in r²SCAN+rVV10 without spin, then relaxed each glass's atoms and volume at 0 K. The melts were cooled under a load, which was chosen to bring six trial glasses near their measured densities. So fast a quench leaves more disorder than a real glass has, and the composition may really crystallise or unmix.", "cell": "Number 5 of 6. One cell's values scatter about the glass's.", "atoms_in_the_cell": {"Ge": 7, "Se": 22, "Si": 9, "Te": 62}, "structure": {"method": "A learned potential's quench, last relaxed in r²SCAN+rVV10 by our DFT code.", "cubic_cell_side_angstrom": 15.179, "positions_angstrom": {"Ge": [[5.43, 0.97, 5.48], [5.49, 13.07, 4.46], [9.82, 10.89, 13.14], [14.98, 11.8, 3.7], [3.79, 3.72, 2.84], [4.85, 14.68, 11.46], [3.01, 5.18, 12.78]], "Se": [[10.39, 13.53, 2.94], [14.53, 3.12, 13.44], [9.83, 12.84, 14.54], [10.58, 10.21, 2.06], [4.87, 6.65, 12.36], [12.93, 11.47, 4.97], [0.95, 6.28, 13.29], [13.51, 12.21, 13.59], [0.71, 13.3, 10.92], [13.81, 12.18, 1.66], [0.19, 14.77, 14.48], [6.78, 15.02, 3.89], [12.94, 0.33, 11.58], [2.82, 12.61, 14.04], [0.83, 6.28, 2.0], [3.92, 3.72, 14.41], [4.07, 12.64, 10.42], [14.89, 9.02, 0.16], [3.45, 8.18, 0.26], [12.97, 7.97, 3.37], [3.03, 0.75, 12.45], [2.39, 9.56, 11.9]], "Si": [[13.82, 1.01, 13.57], [11.94, 11.84, 2.93], [3.97, 8.55, 13.23], [9.35, 12.06, 1.48], [14.94, 8.31, 2.34], [1.33, 7.42, 0.03], [3.7, 11.41, 12.3], [1.66, 14.16, 12.83], [13.69, 13.32, 11.59]], "Te": [[5.55, 1.18, 9.62], [6.67, 13.95, 13.18], [12.05, 3.9, 12.5], [14.07, 8.93, 9.64], [12.44, 6.58, 12.92], [15.08, 9.46, 7.13], [7.15, 3.02, 13.18], [1.41, 13.84, 4.15], [3.73, 6.38, 3.59], [12.37, 12.06, 9.87], [14.29, 6.19, 9.66], [9.58, 8.81, 9.79], [3.13, 2.0, 4.71], [13.52, 2.42, 1.87], [8.5, 11.84, 11.07], [1.31, 9.69, 3.74], [5.88, 0.78, 15.01], [2.37, 3.89, 10.6], [14.39, 14.09, 6.82], [12.01, 14.31, 8.3], [10.61, 6.26, 8.99], [6.98, 2.64, 6.67], [2.24, 6.32, 6.12], [11.05, 3.68, 6.09], [9.27, 2.48, 9.68], [2.1, 3.07, 0.92], [6.34, 3.39, 2.25], [4.77, 4.44, 6.88], [13.5, 0.84, 4.24], [7.15, 7.77, 2.46], [10.19, 5.07, 3.31], [7.15, 11.06, 4.43], [9.46, 14.61, 10.64], [12.1, 0.64, 0.26], [10.88, 1.16, 5.02], [11.92, 7.03, 6.7], [12.31, 10.15, 12.68], [8.74, 8.53, 13.72], [6.17, 8.5, 8.44], [6.3, 6.41, 4.74], [9.69, 2.16, 14.28], [7.06, 5.51, 0.7], [12.79, 5.49, 2.36], [3.57, 12.99, 2.66], [1.94, 6.37, 9.46], [9.04, 4.55, 11.57], [4.63, 13.99, 6.78], [4.21, 9.07, 6.59], [9.78, 7.35, 4.9], [7.41, 11.31, 7.45], [10.73, 7.12, 15.01], [9.81, 9.96, 7.27], [5.74, 10.31, 13.28], [5.29, 5.86, 9.19], [1.1, 0.66, 7.88], [15.16, 3.14, 7.76], [8.34, 0.67, 1.05], [7.39, 14.44, 8.75], [11.81, 3.0, 8.75], [6.91, 11.68, 1.55], [2.26, 10.73, 7.69], [0.18, 4.51, 5.39]]}}, "density": {"method": "The volume that VASP's r²SCAN+rVV10 gave after the learned potential's quench.", "known_error": "It was about 4% under the measured density in 32 chalcogenide glasses and films.", "g_per_cm3": 4.94}, "thermal_conductivity": {"method": "Calculated by the harmonic theory of Allen and Feldman, in r²SCAN+rVV10 without spin, by our plane-wave PAW DFT code. That relaxed the cell's atoms again at its volume, to 0.003 eV/Å, and found its force constants by perturbation theory, at 300 eV and Γ. They were interpolated to 4×4×4 wavevectors, with the long-ranged forces of the Born charges. A mode's diffusivity sums its couplings to the others by the heat flux, and we gave that sum's delta function a Gaussian's standard deviation of 0.29 meV, which is four spacings of the lower half of the modes. The modes have Bose–Einstein statistics, and the structure is frozen at every temperature. Anharmonicity, the long free paths of sound waves, any electrons' heat and a film's interfaces are left out.", "known_error": "It usually reads low, and it failed its check on changes. For about 35 chalcogenide glasses and films at room temperature, it gave a median of about 0.75 of the measured value, and 0.6 to 1.15 for eight in ten. Most bulk selenides read about 0.7, as did Ge₂Sb₂Te₅, the best-measured film, while one laboratory's films and two Te-rich glasses mostly read high. It followed the changes among bulk Ge–Ga–Se glasses, but among like tellurides it did worse than assuming none. Other temperatures are unchecked, and many such glasses soften or crystallise below 600 K.", "at_300_k_w_per_m_k": 0.115, "along_x_y_and_z_at_300_k_w_per_m_k": [0.117, 0.117, 0.111], "by_temperature_w_per_m_k": {"100 K": 0.108, "150 K": 0.112, "200 K": 0.114, "250 K": 0.114, "300 K": 0.115, "400 K": 0.115, "500 K": 0.116, "600 K": 0.116}}, "dielectric_response": {"method": "Perturbation theory in r²SCAN+rVV10 by our DFT code, on one shifted k-point, with the ions' part from the harmonic modes at Γ. One soft mode can dominate that part in a cell.", "known_error": "These weren't checked against measurements, and defect levels in a quenched cell's gap can inflate them. In 99 chalcogenide cells the electronic constant was a median 6% above that of a method in VASP, and the static one 9%. In this cell, the program warned that the k-points may be too few for this response.", "electronic_dielectric_constant": 11.2, "static_dielectric_constant": 23.8, "mean_born_charges_e": {"Ge": 2.34, "Se": -1.56, "Si": 2.61, "Te": -0.09}}, "run_times": ["r²SCAN+rVV10 relaxation, perturbation theory with a field and Allen–Feldman sums in our DFT code (100 atoms): 3,019 s on 16 vCPUs (AMD EPYC)."]}